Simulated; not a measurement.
{"formula": "Te7O6F30", "space_group": "P-1", "property": "relaxed structure and formation energy", "method": {"name": "r²SCAN+rVV10", "program": "our DFT code", "known_error": "On crystals of molecules or chains in our tests, it missed measured formation enthalpies by 0.07 eV per atom and volumes by 3% on average; but in 131 F-rich crystals, r²SCAN+rVV10, mostly without a U, made every volume smaller than the measured one, by 6% on average. Its competing phases and elements may have used any of our builds. Put on one zero, their energies agreed within 0.13 meV per atom in nine of ten, but about one magnetic run in fifty ended in another state."}, "notes": ["The values with spin–orbit coupling rest on a further run, with no atom moved. All the others leave it out. In our tests on six compounds, our DFT code and VASP differed by 0.01 eV per atom on average in the coupling's effect on the formation energy.", "The hull is built from a list of measured and predicted phases of these elements, in the same method. Most of those were relaxed by a learned potential and then loosely by DFT, which in a few left the potential's cell as it was.", "The cohesive energy is relative to free atoms, and not to free molecules.", "A label such as Te1 counts that element's sites, in the structure's order.", "Another structure of this formula may hold other molecules, as an isomer does, and then isn't a form of the same compound.", "In a crystal of molecules, the gap in r²SCAN+rVV10 was typically 35 to 45% narrower than by G₀W₀ in our tests."], "values": {"formation_energy_eV_per_atom": -1.997, "energy_above_hull_meV_per_atom": 2, "cohesive_energy_eV_per_atom": 3.42, "band_gap_eV": 3.56, "gap_is_direct": true, "least_direct_gap_eV": 3.56, "density_g_per_cm3": 4.59, "volume_Å3_per_atom": 13.12, "magnetic_order": "none", "formation_energy_with_spin_orbit_eV_per_atom": -1.985, "band_gap_with_spin_orbit_eV": 3.56, "least_direct_gap_with_spin_orbit_eV": 3.56, "dimensions_of_bonding": 0, "is_polar": false, "nearest_neighbours_Å": {"Te–F": 1.84, "Te–O": 1.9}, "neighbours": {"Te1": "6 O at 1.92 Å [TeO₆ octahedron]", "Te2, Te3 and Te4": "5 F at 1.84 Å and 1 O at 1.90 Å [TeF₅O octahedron]", "O1, O2 and O3": "2 Te at 1.90 to 1.92 Å (136° apart)", "F1, F2, F3, F4, F5, F6, F7, F8, F9, F10, F11, F12, F13, F14 and F15": "1 Te at 1.84 Å"}, "lowest_mixture_of_other_formulas": [{"formula": "TeF6", "space_group": "Pnma", "share_of_atoms": 0.814, "formation_energy_eV_per_atom": -2.224, "structure_is_from": "the Materials Project"}, {"formula": "TeO3", "space_group": "R-3c", "share_of_atoms": 0.186, "formation_energy_eV_per_atom": -1.014, "structure_is_from": "the Materials Project"}], "energy_above_that_mixture_meV_per_atom": 2}, "structure": {"cell": {"a": 8.507, "b": 8.746, "c": 8.763, "alpha": 114.68, "beta": 99.55, "gamma": 99.38}, "sites": [["Te", "1a", 0, 0, 0], ["Te", "2i", 0.2416, 0.7521, 0.756], ["Te", "2i", 0.2447, 0.079, 0.4072], ["Te", "2i", 0.2501, 0.407, 0.0846], ["O", "2i", 0.0534, 0.2284, 0.0149], ["O", "2i", 0.1241, 0.9263, 0.8305], ["O", "2i", 0.1964, 0.0595, 0.1786], ["F", "2i", 0.0531, 0.5762, 0.6836], ["F", "2i", 0.0543, 0.9118, 0.3542], ["F", "2i", 0.1294, 0.5688, 0.1479], ["F", "2i", 0.1367, 0.2515, 0.4844], ["F", "2i", 0.1981, 0.7444, 0.5402], ["F", "2i", 0.2079, 0.39, 0.8648], ["F", "2i", 0.2882, 0.7564, 0.9707], ["F", "2i", 0.2962, 0.4321, 0.3078], ["F", "2i", 0.2974, 0.1004, 0.6283], ["F", "2i", 0.3567, 0.5866, 0.68], ["F", "2i", 0.3567, 0.9094, 0.3383], ["F", "2i", 0.3744, 0.248, 0.0213], ["F", "2i", 0.4322, 0.9232, 0.823], ["F", "2i", 0.4367, 0.5826, 0.1505], ["F", "2i", 0.4365, 0.2444, 0.4628]], "relaxed_in": "r²SCAN+rVV10", "before_relaxation": {"source": "a calculated one from the Materials Project", "space_group": "P-1", "cell": {"a": 9.103, "b": 9.313, "c": 9.351, "alpha": 115.44, "beta": 100.23, "gamma": 99.9}, "sites": [["Te", "1a", 0, 0, 0], ["Te", "2i", 0.2262, 0.7578, 0.7609], ["Te", "2i", 0.2417, 0.075, 0.3928], ["Te", "2i", 0.2487, 0.3942, 0.0844], ["O", "2i", 0.0592, 0.2201, 0.0168], ["O", "2i", 0.1163, 0.9251, 0.8377], ["O", "2i", 0.1885, 0.0542, 0.1729], ["F", "2i", 0.0456, 0.5851, 0.686], ["F", "2i", 0.0562, 0.9212, 0.3499], ["F", "2i", 0.1312, 0.5452, 0.1403], ["F", "2i", 0.1505, 0.2476, 0.4756], ["F", "2i", 0.18, 0.7561, 0.5575], ["F", "2i", 0.2054, 0.3701, 0.8712], ["F", "2i", 0.2752, 0.7559, 0.9628], ["F", "2i", 0.2969, 0.4271, 0.301], ["F", "2i", 0.3037, 0.0994, 0.605], ["F", "2i", 0.334, 0.6011, 0.6799], ["F", "2i", 0.3371, 0.9049, 0.3192], ["F", "2i", 0.3697, 0.2461, 0.0289], ["F", "2i", 0.4093, 0.9251, 0.8303], ["F", "2i", 0.4246, 0.5677, 0.1472], ["F", "2i", 0.4288, 0.2273, 0.4386]]}}, "notes_on_the_results": {"notes": ["DFT reaches this structure both by itself and after a learned potential has taken the relaxation's first steps. No distortion of lower symmetry was looked for, except any that an order of spins or orbitals brings, so the crystal may be unstable against one.", "Through its 6 O, Te1 shares corners with 6 Te (Te–O–Te 136°). Through their 1 O and 5 F, Te2 to Te4 each share a corner with 1 Te (Te–O–Te 136°).", "The strongest bonds, judged by their lengths, form separate Te₇O₆F₃₀ groups, and the shortest contact between those is F–F at 2.75 Å.", "The formation energy is relative to trigonal Te, O₂ molecules and F₂ molecules.", "Another structure of this formula, one from the Materials Project in space group R-3, is level with the crystal, and has nearly the same volume.", "The relaxed crystal is itself among the listed phases, one from the Materials Project, and the Materials Project or the COD lists a sample in its space group.", "No moments survive from a start with parallel spins.", "The band gap is direct, at Γ. The valence bands are as high at the zone-boundary point k = (0, 0.5, −0.5), to within 0.01 eV. Here k is in the reciprocal axes of the conventional cell."]}, "run_times": {"relaxation_and_ground_state": ["The learned potential PET-MAD, first guess at the structure, which DFT may not use (43 atoms): 25 s on 4 vCPUs (AMD EPYC).", "Our DFT code, r²SCAN+rVV10 single point, 3 runs (43 atoms): from 22 s (18 k-points) to 66 s (18 k-points, spin-polarised) on 4 vCPUs, summing to 2.3 min.", "Our DFT code, r²SCAN+rVV10 relaxation (43 atoms, 3×3×3 k-mesh, 7 steps): 5 s on one H100 GPU.", "Our DFT code, r²SCAN+rVV10 relaxation, 2 runs (43 atoms): 20 s (18 k-points, 6 steps) and 43 s (96 k-points, 2 steps) on 16 vCPUs (AMD EPYC).", "Our DFT code, r²SCAN+rVV10 relaxation (43 atoms, 18 k-points, 2 steps): 19 s on 4 vCPUs (AMD EPYC 9R45).", "Our DFT code, r²SCAN+rVV10 single point with band energies, 2 runs (43 atoms, 3×3×3 k-mesh): 19 s (bands at 29 k-points) and 30 s (bands at 96 k-points) on 16 vCPUs (AMD EPYC).", "Our DFT code, r²SCAN+rVV10+SOC single point with band energies (43 atoms, 18 k-points, bands at 14 k-points): 61 s on 16 vCPUs (AMD EPYC).", "Together these used 58 vCPU-minutes and 5 s of an H100."]}}